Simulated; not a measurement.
{"formula": "CdS", "space_group": "F-43m", "property": "point defect", "of": {"defect": "N on S's site"}, "method": {"name": "r²SCAN supercell at one k-point, searched from several starting structures in PBEsol, corrected for its size, and set against HSE06's band edges, with the energies of the states that are stable or nearly so from a larger supercell of 128 atoms", "program": "VASP 6.6.1, with our DFT code for the band edges and the permittivity, and pydefect 0.10.1 for the correction", "known_error": "Twenty-four acceptors' levels were 0.26 eV from measured ones on average, and mostly too deep; formation energies were 0.5 eV off for Schottky and Frenkel pairs, nearly all in halides, and a like calculation of neutral oxygen vacancies was 0.8 eV off; those tests had no larger supercell, with which 21 acceptors' error fell from 0.22 to 0.16 eV."}, "notes": ["N₂ is taken as no richer than at 1000 K and 1 bar, and all else is at 0 K.", "The remaining notes are on the crystal's structure and ground state.", "The gap in r²SCAN is typically 20 to 30% too narrow, by our tests."], "caution": "Some of these results are doubtful; see the notes after them.", "values": {"host_band_gap_eV": 2.11, "stable_charges": null, "transition_levels": [{"charges": "+3/+2", "above_valence_band_eV": 0.18, "below_conduction_band_eV": 1.93}, {"charges": "+2/+1", "above_valence_band_eV": null, "below_conduction_band_eV": null}, {"charges": "+1/0", "above_valence_band_eV": null, "below_conduction_band_eV": null}, {"charges": "0/-1", "above_valence_band_eV": 0.67, "below_conduction_band_eV": 1.44}], "formation_energy_with_fermi_level_at_valence_band_top_eV": {"+3": 2.59, "+2": 2.77, "+1": null, "0": 3.55, "-1": 4.22}, "formation_energy_with_fermi_level_in_mid_gap_eV": 3.17, "growth_for_these_energies": {"favours_the_defect": "most", "chemical_potentials_from_elements_at_0_K_eV": {"N": -1.03, "S": -1.61}, "in_equilibrium_with": ["elemental Cd", "N₂ gas at 1000 K and 1 bar"]}, "unpaired_electrons": {"+3": 2, "+2": 1, "+1": 0, "0": 1, "-1": 0}, "capture_of_a_carrier": {"charge_before": 0, "captures": "electron", "zero_phonon_line_eV": 1.44, "relaxation_energy_eV": 0.4, "mean_phonon_energy_meV": 27, "huang_rhys_factor": 14.7, "classical_barrier_to_nonradiative_capture_eV": 0.67, "emission_peak_if_radiative_eV": 1.04, "emission_width_at_300_K_eV": 0.35}}, "structure": {"cell": {"a": 5.878}, "sites": [["Cd", "4a", 0, 0, 0], ["S", "4c", 0.25, 0.25, 0.25]], "relaxed_in": "r²SCAN", "starting_structure": "a measured one from the Crystallography Open Database"}, "ground_state": {"method": "r²SCAN", "program": "our DFT code", "energy_above_hull_meV_per_atom": 0, "magnetic_order": "none"}, "notes_on_the_results": {"notes": ["Charges from +3 to −1 were calculated, in a supercell of 54 atoms whose images lie 12.5 Å apart. There, at one mean-value k-point, away from Γ, VASP relaxed 18 defect structures with PBEsol, and then, with r²SCAN, the best at each charge that the defect held. A relaxation stops, often at its first step in the second functional, once it is predicted to gain under 4 meV more in the first or 8 meV in the second, and that gain is counted. One that runs out of steps may have up to 50 meV left. The size correction (after Kumagai and Oba) uses a static permittivity of 9.1.", "Aligned by the mean electrostatic potential, HSE06's valence-band top lies 0.38 eV below r²SCAN's, and its conduction-band bottom 0.19 eV above r²SCAN's, whose gap is 1.54 eV with the supercell's settings. Unless it is said below, a deep level stays put while those edges move, so its depth changes by that edge's shift.", "With r²SCAN, VASP also relaxed the states that are stable or nearly so in a larger supercell, of 128 atoms whose images lie 16.6 Å apart, and corrected them likewise. That changed their energies by −0.09 eV at +3, −0.05 eV at +2, −0.08 eV at +1, 0.00 eV at 0, −0.01 eV at 0 with the hole trapped and −0.04 eV at −1. The results include those changes, while the structures, the relaxation that follows a capture and any other state's energy are the first cell's. Counting from the valence-band top, the first cell alone gave (+3/+2) at 0.14 eV; (+2/0) at 0.37 eV; (0/−1) at 0.71 eV. Not all of that is settled.", "At a charge of −1, it has 4 Cd at 2.18 Å, where S had 4 Cd at 2.55 Å. At a charge of 0, with one unpaired electron and 60% of the atoms' spin on one N, it has 4 Cd at 2.22 to 2.30 Å, where S had 4 Cd at 2.55 Å. At a charge of +2, with one unpaired electron and 77% of the atoms' spin on one N, it has 1 S at 1.66 Å and 2 Cd at 2.29 Å, where S had 4 Cd at 2.55 Å, and lies 1.3 Å off the site, and one S atom has moved 1.5 Å towards the defect's site. At a charge of +3, with two unpaired electrons and 85% of the atoms' spin on one N and one S, it has 1 S at 1.57 Å and 2 Cd at 2.39 Å, where S had 4 Cd at 2.55 Å, and lies 1.0 Å off the site, and one S atom has moved 1.9 Å towards the defect's site.", "At a charge of +1 it or the atoms near it can rearrange, but the best such structure that was found misses being stable by 0.27 eV where it comes nearest: it has 1 S at 1.80 Å and 3 Cd at 2.27 Å, where S had 4 Cd at 2.55 Å, and lies 1.2 Å off the site, and one S atom has moved 1.2 Å towards the defect's site.", "At a charge of 0 the defect can capture an electron from the conduction-band bottom, which frees 1.44 eV. The atoms then move, by 2.8 amu^½ Å in mass-weighted distance, and give 0.40 eV to phonons, so the emission peaks at 1.04 eV. Of that relaxation, 0.14 eV is the correction for the cell's size, mostly for the ions' polarisation beyond it. The motion and its forces are only those within the cell. By the forces that set off that motion, the phonons' mean energy is 27 meV, and so the Huang–Rhys factor is 15. That makes the band 0.25 eV wide at half its height in the cold, and 0.35 eV at 300 K. The two states' parabolas cross 0.67 eV up, which is the classical barrier to capture without light. Any error in HSE06's gap passes into these energies. Stiff modes rule the phonons' mean energy, so the Huang–Rhys factor is a lower bound. In our tests in GaN, this method's emission peaks were 0.15 to 0.9 eV too low.", "That near the valence-band top, and at so high a charge, (+3/+2) may not lie in the gap at all, given the error of the correction for the cell's size.", "The closed shell at a charge of +1 came out unstable beside a stable open one, from whose structure it wasn't started. So a lower form or spin of it may have been missed, and its energy and levels aren't settled.", "These numbers aren't settled, and are only for information. The charges that came out stable are +3, +2, 0 and −1. With the Fermi level at the valence-band top, the formation energy came out at 3.44 eV at a charge of +1. Counted from the valence-band top, the runs put the level (+2/0) at 0.39 eV.", "The level (+3/+2) lies inside r²SCAN's own valence band, and would leave the gap if it moved with that edge to HSE06's. Each charge's spin was chosen in PBEsol, at a k-point that splits degenerate levels, so a higher one may be the true one. Only the nearest neighbours are listed, so longer bonds may be left out.", "Another form of this crystal is 3 meV per atom lower, so this one may be unstable to a distortion that this supercell can't hold."]}, "run_times": {"this_property": ["Our DFT code, r²SCAN single point (2 atoms, 6×6×6 k-mesh): 3 s on 4 vCPUs (AMD EPYC).", "Our DFT code, HSE06 single point (2 atoms, 6×6×6 k-mesh): 4 s on 16 vCPUs (AMD EPYC).", "Our DFT code, r²SCAN single point with band energies (2 atoms, 7×7×7 k-mesh, bands at 4 k-points): 4 s on 4 vCPUs (AMD EPYC).", "Our DFT code, r²SCAN DFPT Γ-point phonons, permittivity and Born charges with their ground state (2 atoms, 7×7×7 k-mesh, 9×9×9 k-mesh for the density and further k-points of its own for the field's response): 11 s on 4 vCPUs (AMD EPYC).", "pydefect, finite-size charge corrections, 30 runs: 1 to 3 s each on 4 vCPUs, summing to 65 s.", "Its runs, timed or not, include those on the perfect crystal, and any on an element, but not those behind its hull of competing phases."]}}